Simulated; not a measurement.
{"formula": "Zr2IrAl8", "space_group": "P4/mmm", "property": "relaxed structure and formation energy", "method": {"name": "r²SCAN", "program": "dft", "known_error": "On alloys and other crystals with few anions or none in our tests, it missed measured formation enthalpies by 0.05 eV per atom and volumes by 1.5% on average. Its competing phases and elements may have used one too. Put on one zero, their energies agreed within 0.13 meV per atom in nine of ten, but about one magnetic run in fifty ended in another state."}, "notes": ["A learned potential took the relaxation's first steps, and DFT finished it. No distortion of lower symmetry was looked for, except any that an order of spins or orbitals brings, so the crystal may be unstable against one.", "The values with spin–orbit coupling rest on a further run, with no atom moved. All the others leave it out.", "The hull is built from a list of measured and predicted phases of these elements, in the same method. Most of those were relaxed by a learned potential and then loosely by DFT, which in a few left the potential's cell as it was.", "In our tests the cohesive energies of 22 transition metals missed by 0.4 eV per atom on average, and a compound carries its elements' errors in proportion.", "The states at the Fermi level are averaged over about 0.1 eV.", "A label such as Al1 counts that element's sites, in the structure's order.", "The formation energy is relative to ω-Zr (lower in r²SCAN than its usual form), fcc Ir and fcc Al.", "Our list of phases has no other structure of this formula, so none was compared."], "values": {"formation_energy_eV_per_atom": -0.624, "energy_above_hull_meV_per_atom": 19, "cohesive_energy_eV_per_atom": 4.92, "band_gap_eV": 0.0, "states_at_fermi_level_per_eV_per_atom": 0.33, "unenhanced_sommerfeld_coefficient_mJ_per_K2_per_mol_of_atoms": 0.78, "density_g_per_cm3": 5.23, "volume_Å3_per_atom": 17.05, "magnetic_order": "none", "formation_energy_with_spin_orbit_eV_per_atom": -0.62, "band_gap_with_spin_orbit_eV": 0.0, "states_at_fermi_level_with_spin_orbit_per_eV_per_atom": 0.33, "dimensions_of_bonding": 3, "is_polar": false, "nearest_neighbours_Å": {"Ir–Al": 2.49, "Al–Al": 2.73, "Zr–Al": 2.9}, "neighbours": {"Zr": "12 Al (4 at 2.90, 4 at 2.91 and 4 at 2.94 Å) and 1 Ir at 3.40 Å", "Ir": "8 Al at 2.49 Å and 2 Zr at 3.40 Å", "Al1": "4 Zr at 2.90 Å and 8 Al (4 at 2.93 and 4 at 2.94 Å) [cuboctahedron]", "Al2": "8 Al (4 at 2.88 and 4 at 2.93 Å) and 4 Zr at 2.94 Å [cuboctahedron]", "Al3": "2 Ir at 2.49 Å, 7 Al (1 at 2.73, 2 at 2.88 and 4 at 2.94 Å) and 2 Zr at 2.91 Å"}, "lowest_mixture_of_other_formulas": [{"formula": "ZrAl3", "space_group": "I4/mmm", "share_of_atoms": 0.606, "formation_energy_eV_per_atom": -0.525, "structure_is_from": "the Materials Project"}, {"formula": "Zr2Ir3Al9", "space_group": "Cmcm", "share_of_atoms": 0.212, "formation_energy_eV_per_atom": -0.897, "structure_is_by_analogy": true}, {"formula": "IrAl3", "space_group": "P6_3/mmc", "share_of_atoms": 0.182, "formation_energy_eV_per_atom": -0.742, "structure_is_from": "the Materials Project"}], "energy_above_that_mixture_meV_per_atom": 19}, "structure": {"cell": {"a": 4.159, "c": 10.845}, "sites": [["Zr", "2g", 0, 0, 0.3138], ["Ir", "1a", 0, 0, 0], ["Al", "2e", 0, 0.5, 0.5], ["Al", "2h", 0.5, 0.5, 0.3102], ["Al", "4i", 0, 0.5, 0.1259]], "relaxed_in": "r²SCAN", "before_relaxation": {"source": "a calculated one from the Alexandria database", "space_group": "P4/mmm", "cell": {"a": 4.182, "c": 10.867}, "sites": [["Zr", "2g", 0, 0, 0.3147], ["Ir", "1a", 0, 0, 0], ["Al", "2e", 0, 0.5, 0.5], ["Al", "2h", 0.5, 0.5, 0.3111], ["Al", "4i", 0, 0.5, 0.1276]]}}, "notes_on_the_results": {"notes": ["The relaxed crystal is itself among the listed phases, one from Alexandria.", "No lower state came from starting with parallel or opposed spins."]}, "run_times": {"relaxation_and_ground_state": ["The learned potential PET-MAD, first guess at the structure, which DFT may not use (11 atoms): 13 s on 4 vCPUs (Intel Xeon).", "r²SCAN single point, 8 runs (11 atoms): from 7 s (196 k-points, light settings) to 18 s (486 k-points) on 4 vCPUs (AMD EPYC), summing to 94 s.", "r²SCAN single point, 4 runs (22 atoms, spin-polarised, light settings): from 9 s (100 k-points) to 15 s (108 k-points) on 16 vCPUs (AMD EPYC), summing to 45 s.", "r²SCAN relaxation (11 atoms, 196 k-points, 4 steps): 8 s on 16 vCPUs (AMD EPYC).", "r²SCAN single point with band energies (11 atoms, 256 k-points, bands at 126 k-points): 7 s on 16 vCPUs (AMD EPYC).", "r²SCAN single point with density of states (11 atoms, 147 k-points, 1,176-point k-mesh for the density of states): 7 s on 16 vCPUs (AMD EPYC).", "r²SCAN+SOC single point with density of states (11 atoms, 147 k-points, 1,176-point k-mesh for the density of states): 19 s on 16 vCPUs (AMD EPYC).", "Together these used 30 vCPU-minutes."]}}